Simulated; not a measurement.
{"formula": "Li2PdSb", "space_group": "F-43m", "property": "orbital make-up of the electronic states", "method": {"name": "r²SCAN, with Löwdin's projections of the states", "program": "our DFT code", "known_error": "In our tests on 61 crystals, our DFT code and VASP agreed within 0.05 eV on a centre and 1 point on a share nine times in ten, but another choice of orbitals often changes a share by 10 to 60% of itself, and typically moves a centre by 0.1 eV, or by 0.3 for an early metal's d and 0.7 for a metal's p."}, "notes": ["Our DFT code projects the states on free atoms' orbitals, made orthogonal by Löwdin's method, and our own script averages over energy, so counts and shares are approximate.", "A shell's centre is the mean energy of the middle 80% of its filled states, over all its element's atoms, and its marks are the means around their 10% and 90% points. Its count includes its share of the bonds, so a formally empty shell has one too.", "Energies are from the Fermi level, and states are counted down to −12 eV, or −17 for Sb 5s and Sb 5p. A shell may have gaps between its marks, so its centre is a mean and needn't be a level. Weight in a distant band can pull a mark far out, and the centre too.", "Densities of states are of both spins, and are converged to about 5%, except beside narrow peaks and in dips. Those at the Fermi level are averaged over about 0.1 eV, so beside a steep edge they take in its tail.", "The rest of the states lies in shells that aren't named, such as most elements' outer s, or in no orbital, as between the atoms. Most metals' empty p shells aren't projected on, so their neighbours' counts and shares take in part of that weight.", "These states are calculated without spin–orbit coupling, which would split Sb 5p."], "values": {"filled_shells": {"Pd 4d": {"electrons_per_atom": 9.5, "centre_eV": -3.04, "lower_mark_eV": -4.3, "upper_mark_eV": -1.5}, "Sb 5s": {"electrons_per_atom": 1.6, "centre_eV": -9.85, "lower_mark_eV": -10.4, "upper_mark_eV": -5.5}, "Sb 5p": {"electrons_per_atom": 4.1, "centre_eV": -3.1, "lower_mark_eV": -4.9, "upper_mark_eV": -0.5}}, "states_at_the_fermi_level_per_eV_per_atom": 0.31, "mean_states_per_eV_per_atom_in_ranges_from_the_fermi_level": {"−1.5 to 0 eV": 0.42, "−0.3 to 0 eV": 0.33, "0 to 0.3 eV": 0.29, "0 to 1.5 eV": 0.16}, "shares_at_the_fermi_level_percent": {"Sb 5p": 57, "Pd 4d": 28, "Sb 5s": 2, "the rest": 13}, "states_at_the_fermi_level_per_eV_per_atom_of_its_element": {"Pd 4d": 0.35, "Sb 5s": 0.03, "Sb 5p": 0.71}}, "structure": {"cell": {"a": 6.343}, "sites": [["Li", "4a", 0, 0, 0], ["Li", "4c", 0.25, 0.25, 0.25], ["Pd", "4b", 0.5, 0.5, 0.5], ["Sb", "4d", 0.75, 0.75, 0.75]], "relaxed_in": "r²SCAN", "starting_structure": "a calculated one from the Materials Project"}, "ground_state": {"method": "r²SCAN", "program": "our DFT code", "energy_above_hull_meV_per_atom": 0, "magnetic_order": "none"}, "notes_on_the_results": {"notes": ["Within 1.5 eV of the Fermi level the density of states, per eV and atom and averaged over about 0.1 eV, is highest (0.51) at −1.25 eV. Within 1.5 eV of the Fermi level it is lowest (0.055) at the upper end of that range."]}, "run_times": {"this_property": ["Our DFT code, r²SCAN single point with density of states (4 atoms, 10×10×10 k-mesh, 18×18×18 k-mesh for the density of states): 12 s on 4 vCPUs (AMD EPYC)."]}}